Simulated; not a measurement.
{"material": "Ba2Mg17", "space_group": "R-3m (166)", "method": "Plane-wave PAW DFT in our DFT code, on a perfect, fully ordered crystal, which may really be disordered, or stable only at another pressure or temperature. The main method, r²SCAN, relaxed it at 0 K within its space group, and searched its primitive cell for a lower electronic or magnetic state. Its Fermi surface is in r²SCAN, PBEsol, LAK (the meta-GGA of Lebeda, Aschebrock and Kümmel), HSE06 and r²SCAN with spin–orbit coupling, all from that structure and any moments, with no further search. Spin–orbit coupling is left out unless it's named. The interpolated bands were cut into sheets at a row of energies, for a thermal mean at 295 K, and Chambers's formula was summed over the electrons' semiclassical orbits on them, without magnetic breakdown. Except in any section on phonons, the scattering isn't calculated. Every state is assumed to have either the same mean free path λ or the same relaxation time, whose size then cancels from the weak-field Hall coefficient. In r²SCAN, PBEsol, LAK, HSE06 and r²SCAN with spin–orbit coupling the sheets are the program's coarser ones, since the run with the usual ones failed. The Hall tensors for assumed scattering in r²SCAN, PBEsol, LAK, HSE06 and r²SCAN with spin–orbit coupling, at 295 K, and any bands' parts of them, come instead from further runs, in which our own code summed the weak-field limit of Chambers's formula over the sheets' triangles, with no orbits. Those sheets were cut at the usual accuracy.", "definitions": "The Hall tensor R is that of E = (R B) × J, and is negative for electrons. Its mean is a third of its trace. The Hall density is 1/|eR|, from that mean, and counts the carriers only for a single round pocket. ρλ is the resistivity times an equal path, and its mean is that of the mean conductivity. The Hall mobility is the size of the mean R over the mean resistivity, so in an anisotropic metal it mixes directions. It's left out where the anisotropy is extreme, or puts it above the mobility for every choice of axes. The ballistic conductance is per area of the named plane. x lies along a, y in the plane of a and b, and z at right angles to both.", "tests": "Our tests, as shares of a Hall tensor's largest component (or of 0.5e-10 m³/C, if that is more), for assumed scattering: in the main method, finer meshes and sheets moved about 4,000 metals' tensors at 0 K by a median 0.3%, about one in 100 by over 10%, and the worst by 56%. Our own sum over the triangles stands in for the orbits where the usual sheets failed, where ρλ differs over tenfold between directions, or where the tensors at 0 and 295 K lie very far apart. In PBEsol, VASP with BoltzTraP2 repeated 131 cells of up to 8 atoms within a median 2.5% for equal paths and 5% for equal times, though a tenth were over about 20% off, and the worst 73%. The finer settings moved the mean transverse magnetoresistance at 100 T nm by a median 0.3% of itself and up to 20%, where it's over 0.001%. HSE06's k-mesh is twice as coarse as the others', and neither it nor the phonons' meshes were tested.", "lab_check": "Our Hall coefficients missed their lab check, which was fixed beforehand for equal paths. In 15 nonmagnetic compounds at room temperature, two of them silicides and none an aluminide, the main method's differed from the measured ones by a median 59%, with one sign wrong, and 5 of 14 elements' signs were wrong too. For equal times the compounds' differed by 57%, with no sign wrong. With the phonons' own scattering they differed by 39%, with no sign wrong, in the 14 that gave a value. Most of the measurements are of films or were read off figures, and three doubtful ones were left out. Other studies of three of our worst misses, which we looked for only afterwards, differ from those used by up to tenfold and lie nearer to ours, so these figures may overstate our errors up to twofold.", "doubts": ["Some of these results are doubtful; see the notes after them."], "with_the_phonons'_scattering": "Its phonons weren't calculated, so its stability is unchecked too.", "Hall_coefficient_at_295_K_for_assumed_scattering_1e-10_m3_C": {"r²SCAN": {"equal_mean_free_paths": {"field along a": 4.2, "field along c": 5.24, "mean": 4.55}, "equal_relaxation_times": {"field along a": 1.6, "field along c": 6.44, "mean": 3.21}}, "PBEsol": {"equal_mean_free_paths": {"field along a": 3.62, "field along c": 4.96, "mean": 4.07}, "equal_relaxation_times": {"field along a": 1.6, "field along c": 8.08, "mean": 3.76}}, "LAK": {"equal_mean_free_paths": {"field along a": 4.38, "field along c": 3.91, "mean": 4.22}, "equal_relaxation_times": {"field along a": 1.72, "field along c": 5.04, "mean": 2.83}}, "HSE06": {"equal_mean_free_paths": {"field along a": 4.75, "field along c": 5.29, "mean": 4.93}, "equal_relaxation_times": {"field along a": 2.69, "field along c": 7.45, "mean": 4.28}}, "r²SCAN with spin–orbit coupling": {"equal_mean_free_paths": {"field along a": 4.12, "field along c": 5.0, "mean": 4.42}, "equal_relaxation_times": {"field along a": 1.55, "field along c": 6.38, "mean": 3.16}}}, "its_mean_for_equal_paths": {"sign": "All 5 methods with a value have it positive, though they share that assumption.", "range_across_methods_1e-10_m3_C": 0.86, "as_percent_of_their_mean_size": 19.0}, "from_that_mean": {"r²SCAN": {"sign": "as of holes", "Hall_density_1e22_per_cm3": 1.37, "Hall_density_per_atom": 0.365, "Hall_mobility_for_each_nm_of_path_cm2_V_s": 2.09}, "PBEsol": {"sign": "as of holes", "Hall_density_1e22_per_cm3": 1.53, "Hall_density_per_atom": 0.408, "Hall_mobility_for_each_nm_of_path_cm2_V_s": 1.89}, "LAK": {"sign": "as of holes", "Hall_density_1e22_per_cm3": 1.48, "Hall_density_per_atom": 0.394, "Hall_mobility_for_each_nm_of_path_cm2_V_s": 1.92}, "HSE06": {"sign": "as of holes", "Hall_density_1e22_per_cm3": 1.26, "Hall_density_per_atom": 0.337, "Hall_mobility_for_each_nm_of_path_cm2_V_s": 2.28}, "r²SCAN with spin–orbit coupling": {"sign": "as of holes", "Hall_density_1e22_per_cm3": 1.41, "Hall_density_per_atom": 0.377, "Hall_mobility_for_each_nm_of_path_cm2_V_s": 2.02}}, "by_band_in_r²SCAN_for_equal_paths": {"about": "The bands near the Fermi level, upwards in energy, but for those with next to no part. Two that a screw axis sticks together on a face of the zone count as one.", "bands": [{"percent_of_the_conductivity": 0.1, "part_of_the_mean_Hall_coefficient_1e-10_m3_C": 0.108}, {"percent_of_the_conductivity": 4.3, "part_of_the_mean_Hall_coefficient_1e-10_m3_C": 1.8}, {"percent_of_the_conductivity": 48.5, "part_of_the_mean_Hall_coefficient_1e-10_m3_C": 14.4}, {"percent_of_the_conductivity": 43.0, "part_of_the_mean_Hall_coefficient_1e-10_m3_C": -9.04}, {"percent_of_the_conductivity": 4.1, "part_of_the_mean_Hall_coefficient_1e-10_m3_C": -2.74}, {"percent_of_the_conductivity": 0.0, "part_of_the_mean_Hall_coefficient_1e-10_m3_C": -0.011}]}, "magnetoresistance": {"about": "The rise of the resistivity in a field, in % and to no finer than 0.001, for equal paths. It depends only on the field times the path. A mean is over fields and currents along x, y and z. These values have no lab check.", "transverse_mean": {"r²SCAN": {"100 T nm": 11.0, "1000 T nm": 210.0}, "PBEsol": {"100 T nm": 12.0, "1000 T nm": 210.0}, "LAK": {"100 T nm": 11.0, "1000 T nm": 210.0}, "HSE06": {"100 T nm": 11.0, "1000 T nm": 220.0}, "r²SCAN with spin–orbit coupling": {"100 T nm": 11.0, "1000 T nm": 210.0}}, "longitudinal_mean": {"r²SCAN": {"100 T nm": 6.0, "1000 T nm": 65.0}, "PBEsol": {"100 T nm": 6.5, "1000 T nm": 69.0}, "LAK": {"100 T nm": 6.0, "1000 T nm": 64.0}, "HSE06": {"100 T nm": 6.1, "1000 T nm": 65.0}, "r²SCAN with spin–orbit coupling": {"100 T nm": 5.8, "1000 T nm": 64.0}}, "in_r²SCAN_at_100_T_nm": {"field along x": {"current along x": 6.5, "current along y": 12.0, "current along z": 11.0}, "field along y": {"current along x": 12.0, "current along y": 6.4, "current along z": 11.0}, "field along z": {"current along x": 11.0, "current along y": 11.0, "current along z": 5.1}}}, "Fermi_surface": {"r²SCAN": {"rho_lambda_1e-16_ohm_m2": {"along a": 23.3, "along c": 19.2, "mean": 21.8}, "mean_speed_1e5_m_s": 4.84, "ballistic_conductance_1e15_S_m2": {"(0001)": 0.371, "(10-10)": 0.331, "(11-20)": 0.328, "(10-11)": 0.341}}, "PBEsol": {"rho_lambda_1e-16_ohm_m2": {"along a": 23.2, "along c": 18.9, "mean": 21.6}, "mean_speed_1e5_m_s": 4.53, "ballistic_conductance_1e15_S_m2": {"(0001)": 0.377, "(10-10)": 0.332, "(11-20)": 0.33, "(10-11)": 0.342}}, "LAK": {"rho_lambda_1e-16_ohm_m2": {"along a": 23.7, "along c": 19.1, "mean": 21.9}, "mean_speed_1e5_m_s": 4.93, "ballistic_conductance_1e15_S_m2": {"(0001)": 0.371, "(10-10)": 0.326, "(11-20)": 0.324, "(10-11)": 0.337}}, "HSE06": {"rho_lambda_1e-16_ohm_m2": {"along a": 23.3, "along c": 18.9, "mean": 21.6}, "mean_speed_1e5_m_s": 5.31, "ballistic_conductance_1e15_S_m2": {"(0001)": 0.376, "(10-10)": 0.332, "(11-20)": 0.329, "(10-11)": 0.342}}, "r²SCAN with spin–orbit coupling": {"rho_lambda_1e-16_ohm_m2": {"along a": 23.4, "along c": 19.3, "mean": 21.9}, "mean_speed_1e5_m_s": 4.81, "ballistic_conductance_1e15_S_m2": {"(0001)": 0.369, "(10-10)": 0.329, "(11-20)": 0.326, "(10-11)": 0.339}}}, "at_0_K": {"Hall_coefficient_1e-10_m3_C": {"r²SCAN": {"equal_mean_free_paths": {"field along a": 8.11, "field along c": 12.4, "mean": 9.52}, "equal_relaxation_times": {"field along a": 4.55, "field along c": 10.7, "mean": 6.59}}}, "largest_change_of_a_component_with_finer_meshes_and_sheets_in_r²SCAN": {"equal_mean_free_paths": {"1e-10_m3_C": 0.15, "percent_of_the_largest_component": 1.2}, "equal_relaxation_times": {"1e-10_m3_C": 0.044, "percent_of_the_largest_component": 0.4}}}, "copper_calculated_likewise": {"Hall_coefficient_at_295_K_1e-10_m3_C": {"with_the_phonons'_scattering": {"r²SCAN": -0.399, "PBEsol": -0.389, "RPBE": -0.477}, "equal_mean_free_paths": {"r²SCAN": -0.357, "PBEsol": -0.358, "LAK": -0.35, "HSE06": -0.375}, "equal_relaxation_times": {"r²SCAN": -0.452, "PBEsol": -0.453, "LAK": -0.444, "HSE06": -0.472}}, "transverse_magnetoresistance_at_100_T_nm_percent": {"r²SCAN": 0.027, "PBEsol": 0.027, "LAK": 0.027, "HSE06": 0.028}}, "structure_in_r²SCAN": {"conventional_cell": {"lengths_A": [10.6247, 10.6247, 15.5325], "angles_deg": [90.0, 90.0, 120.0]}, "primitive_vectors_A": [[5.3124, 3.0671, 5.1775], [-5.3124, 3.0671, 5.1775], [0.0, -6.1342, 5.1775]], "fractional_sites": [["Ba", 0.3387, 0.3387, 0.3387], ["Ba", 0.6613, 0.6613, 0.6613], ["Mg", 0.0976, 0.0976, 0.0976], ["Mg", 0.9024, 0.9024, 0.9024], ["Mg", 0.0, 0.0, 0.5], ["Mg", 0.5, 0.0, 0.0], ["Mg", 0.0, 0.5, 0.0], ["Mg", 0.2911, 0.7089, 0.0], ["Mg", 0.0, 0.2911, 0.7089], ["Mg", 0.7089, 0.0, 0.2911], ["Mg", 0.7089, 0.2911, 0.0], ["Mg", 0.0, 0.7089, 0.2911], ["Mg", 0.2911, 0.0, 0.7089], ["Mg", 0.3458, 0.8479, 0.3458], ["Mg", 0.3458, 0.3458, 0.8479], ["Mg", 0.8479, 0.3458, 0.3458], ["Mg", 0.6542, 0.1521, 0.6542], ["Mg", 0.1521, 0.6542, 0.6542], ["Mg", 0.6542, 0.6542, 0.1521]]}, "notes_on_the_results": {"doubts": ["In HSE06 the program warned of a possible lower state, with a gap or unpaired spins, though true metals can get that warning too. None was searched for.", "In r²SCAN its bands' parts of the mean Hall coefficient for equal paths nearly cancel, so unequal scattering could change even its sign."]}, "run_times": ["r²SCAN relaxation of the crystal, with a search for lower electronic states, in our DFT code (19 atoms): 371 s on 32 vCPUs (AMD EPYC 9755).", "r²SCAN Fermi sheets at 295 K, with their orbits in a magnetic field, in our DFT code, in which at least one calculation stopped for want of memory: 89 s on 16 vCPUs (Intel Xeon).", "r²SCAN Fermi sheets at 295 K, with their orbits in a magnetic field, in our DFT code (19 atoms): 280 s on 16 vCPUs (Intel Xeon).", "r²SCAN Fermi sheets at 0 K, with their orbits in a magnetic field, in our DFT code, 2 runs (19 atoms): 130 to 210 s each on 16 vCPUs (Intel Xeon).", "PBEsol Fermi sheets at 295 K, with their orbits in a magnetic field, in our DFT code, in which at least one calculation stopped for want of memory: 112 s on 16 vCPUs (Intel Xeon).", "PBEsol Fermi sheets at 295 K, with their orbits in a magnetic field, in our DFT code (19 atoms): 237 s on 16 vCPUs (Intel Xeon).", "LAK Fermi sheets at 295 K, with their orbits in a magnetic field, in our DFT code, in which at least one calculation stopped for want of memory: 80 s on 16 vCPUs (Intel Xeon).", "LAK Fermi sheets at 295 K, with their orbits in a magnetic field, in our DFT code (19 atoms): 140 s on 16 vCPUs (Intel Xeon).", "HSE06 Fermi sheets at 295 K, with their orbits in a magnetic field, in our DFT code, in which at least one calculation stopped for want of memory: 69 s on 16 vCPUs (AMD EPYC).", "HSE06 Fermi sheets at 295 K, with their orbits in a magnetic field, in our DFT code (19 atoms): 178 s on 16 vCPUs (Intel Xeon).", "r²SCAN with spin–orbit coupling Fermi sheets at 295 K, with their orbits in a magnetic field, in our DFT code, in which at least one calculation stopped for want of memory, 2 runs: 144 to 316 s each on 16 vCPUs (AMD EPYC, Intel Xeon).", "r²SCAN with spin–orbit coupling Fermi sheets at 295 K, with their orbits in a magnetic field, in our DFT code (19 atoms): 126 s on 32 vCPUs (Intel Xeon).", "r²SCAN Fermi sheets at 295 K, for the sum over their triangles, in our DFT code, in which at least one calculation stopped for want of memory: 72 s on 16 vCPUs (Intel Xeon).", "r²SCAN Fermi sheets at 295 K, for the sum over their triangles, in our DFT code (19 atoms): 2,078 s on 32 vCPUs (Intel Xeon).", "PBEsol Fermi sheets at 295 K, for the sum over their triangles, in our DFT code, in which at least one calculation stopped for want of memory: 36 s on 16 vCPUs (AMD EPYC).", "PBEsol Fermi sheets at 295 K, for the sum over their triangles, in our DFT code (19 atoms): 403 s on 32 vCPUs (AMD EPYC).", "LAK Fermi sheets at 295 K, for the sum over their triangles, in our DFT code, in which at least one calculation stopped for want of memory: 51 s on 16 vCPUs (AMD EPYC).", "LAK Fermi sheets at 295 K, for the sum over their triangles, in our DFT code (19 atoms): 925 s on 32 vCPUs (Intel Xeon).", "HSE06 Fermi sheets at 295 K, for the sum over their triangles, in our DFT code, in which at least one calculation stopped for want of memory: 95 s on 16 vCPUs (Intel Xeon).", "HSE06 Fermi sheets at 295 K, for the sum over their triangles, in our DFT code (19 atoms): 1,744 s on 32 vCPUs (Intel Xeon).", "r²SCAN with spin–orbit coupling Fermi sheets at 295 K, for the sum over their triangles, in our DFT code, in which at least one calculation stopped for want of memory: 113 s on 16 vCPUs (AMD EPYC).", "r²SCAN with spin–orbit coupling Fermi sheets at 295 K, for the sum over their triangles, in our DFT code, in which at least one calculation stopped for want of memory: 64 s on 32 vCPUs (AMD EPYC).", "r²SCAN with spin–orbit coupling Fermi sheets at 295 K, for the sum over their triangles, in our DFT code (19 atoms): 1,692 s on 32 vCPUs (AMD EPYC)."]}